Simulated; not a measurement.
{"formula": "Zr3FeRh2", "space_group": "P4/mmm", "property": "electric field gradients and quadrupole couplings", "method": {"name": "r²SCAN", "program": "dft", "known_error": "In our tests on 74 crystals, none a known magnet or with a U, 83 quadrupole couplings lay typically 10% from the measured ones, but small ones can be far off, and in four salts with nearly degenerate d orbitals Fe's Mössbauer splittings were mostly 1.6 to 3 times too large."}, "notes": ["The gradients are for atoms at rest. Vzz is the tensor's principal value of largest size. A coupling is the size of eQVzz/h, for the isotope's tabulated quadrupole moment Q (Stone, IAEA, INDC(NDS)-0833, 2021). A site's number counts its element's sites in the structure's order.", "The gradients are those of the magnetic state, whose order, uneven filling of the orbitals or slight distortion can give a site a gradient or an asymmetry that the structure's symmetry forbids. Where it makes a site's atoms differ, the largest is given. An NQR line leaves out the hyperfine field of that order, which would split it.", "The remaining notes are on the crystal's structure and ground state.", "r²SCAN puts the magnetic metals Cr, Fe and Co too low in energy beside many of their compounds, so one that has been made can seem unstable, most of all where that element is among its competing phases.", "r²SCAN can give a metal moments that are too large, or that the real one lacks, and can choose the wrong order."], "caution": "Some of these results are doubtful; see the notes after them.", "values": {"sites": {"Zr1": {"Vzz_1e21_V_per_m2": 1.04, "asymmetry": 0.0, "Vzz_axis": "along c", "isotope": "91Zr", "quadrupole_coupling_size_MHz": 4.44, "highest_NQR_line_MHz": 1.33}, "Zr2": {"Vzz_1e21_V_per_m2": 0.01}, "Fe": {"Vzz_1e21_V_per_m2": 1.57, "asymmetry": 0.0}, "Rh": {"Vzz_1e21_V_per_m2": -2.4, "asymmetry": 0.0}}}, "structure": {"cell": {"a": 3.264, "c": 9.737}, "sites": [["Zr", "1a", 0, 0, 0], ["Zr", "2g", 0, 0, 0.3404], ["Fe", "1d", 0.5, 0.5, 0.5], ["Rh", "2h", 0.5, 0.5, 0.1632]], "relaxed_in": "r²SCAN", "starting_structure": "a calculated one from the Alexandria database"}, "ground_state": {"method": "r²SCAN", "program": "dft", "energy_above_hull_meV_per_atom": 54, "magnetic_order": "ferromagnetic"}, "notes_on_the_results": {"notes": ["At Zr2, a coarser mesh of k-points changes the gradient by 119%.", "At Fe and Rh, a coarser mesh of k-points may change the gradient by up to a quarter, or by 0.04 × 10²¹ V/m² where it is small.", "At Zr2 the asymmetry comes out as 0.00, with Vzz along c (towards a neighbouring Zr), and 91Zr's coupling and highest NQR line as 0.063 and 0.019 MHz. Only Vzz is given as a value, and it shows only that the gradient is near zero, since in a metal so small a one may be mostly the k-mesh's noise."]}, "run_times": {"this_property": ["r²SCAN single point with electric field gradients, 2 runs (6 atoms, spin-polarised): 33 s (1,800 k-points) and 62 s (3,888 k-points) on 16 vCPUs (AMD EPYC)."]}}